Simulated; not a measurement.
{"formula": "La5MgIn4", "space_group": "P4/mmm", "property": "orbital make-up of the electronic states", "method": {"name": "r²SCAN, with Löwdin's projections of the states", "program": "our DFT code", "known_error": "In our tests on 61 crystals, our DFT code and VASP agreed within 0.05 eV on a centre and 1 point on a share nine times in ten, but another choice of orbitals often changes a share by 10 to 60% of itself, and typically moves a centre by 0.1 eV, or by 0.3 for an early metal's d and 0.7 for a metal's p."}, "notes": ["Our DFT code projects the states on free atoms' orbitals, made orthogonal by Löwdin's method, and our own script averages over energy, so counts and shares are approximate.", "A shell's centre is the mean energy of the middle 80% of its filled states, over all its element's atoms, and its marks are the means around their 10% and 90% points. Its count includes its share of the bonds, so a formally empty shell has one too.", "Energies are from the Fermi level, and states are counted down to −12 eV, or −17 for La 5d, In 5s and In 5p. A shell may have gaps between its marks, so its centre is a mean and needn't be a level. Weight in a distant band can pull a mark far out, and the centre too.", "Densities of states are of both spins, and are converged to about 5%, except beside narrow peaks and in dips. Those at the Fermi level are averaged over about 0.1 eV, so beside a steep edge they take in its tail.", "The rest of the states lies in shells that aren't named, such as most elements' outer s, or in no orbital, as between the atoms. Most metals' empty p shells aren't projected on, so their neighbours' counts and shares take in part of that weight.", "The d shell of La is wide enough to take in part of the neighbours' states, so its weight in the filled states and at the Fermi level can be too high.", "The f shell of La is empty in the free atom, so its count is mixed in from other states, and its weight in the filled states and at the Fermi level depends much on the projection.", "These states are calculated without spin–orbit coupling, which would split In 5p."], "caution": "The crystal's structure or ground state is in some doubt; see the notes after the results.", "structure": {"cell": {"a": 3.959, "c": 19.907}, "sites": [["La", "1a", 0, 0, 0], ["La", "2g", 0, 0, 0.1995], ["La", "2g", 0, 0, 0.3983], ["Mg", "1d", 0.5, 0.5, 0.5], ["In", "2h", 0.5, 0.5, 0.0995], ["In", "2h", 0.5, 0.5, 0.302]], "relaxed_in": "r²SCAN", "starting_structure": "a calculated one from the Alexandria database"}, "values": {"filled_shells": {"La 5d": {"electrons_per_atom": 2.3, "centre_eV": -1.51, "lower_mark_eV": -4.9, "upper_mark_eV": -0.2}, "La 4f": {"electrons_per_atom": 0.1, "centre_eV": -0.85, "lower_mark_eV": -2.9, "upper_mark_eV": -0.1}, "In 5s": {"electrons_per_atom": 1.2, "centre_eV": -5.32, "lower_mark_eV": -6.2, "upper_mark_eV": -3.6}, "In 5p": {"electrons_per_atom": 2.0, "centre_eV": -1.41, "lower_mark_eV": -3.4, "upper_mark_eV": -0.3}}, "states_at_the_fermi_level_per_eV_per_atom": 0.75, "mean_states_per_eV_per_atom_in_ranges_from_the_fermi_level": {"−1.5 to 0 eV": 0.83, "−0.3 to 0 eV": 0.96, "0 to 0.3 eV": 0.52, "0 to 1.5 eV": 1.17}, "shares_at_the_fermi_level_percent": {"La 5d": 65, "In 5p": 19, "La 4f": 6, "In 5s": 2, "the rest": 8}, "states_at_the_fermi_level_per_eV_per_atom_of_its_element": {"La 5d": 0.98, "La 4f": 0.092, "In 5s": 0.041, "In 5p": 0.36}}, "ground_state": {"method": "r²SCAN", "program": "our DFT code", "energy_above_hull_meV_per_atom": 43, "magnetic_order": "ferromagnetic", "kind_of_order_is_decided_in_this_method": false}, "notes_on_the_results": {"notes": ["Within 1.5 eV of the Fermi level the density of states, per eV and atom and averaged over about 0.1 eV, is highest (2.05) at +0.85 eV. Within 1.5 eV of the Fermi level it is lowest (0.31) at +0.35 eV.", "The remaining notes are on the crystal's structure and ground state.", "The magnetic order is undecided, since the lowest states are too close to rank with confidence. DFT often gives a metal weak moments that the real one lacks, so this one's may not be real."]}, "run_times": {"this_property": ["Our DFT code, r²SCAN single point with density of states, 2 runs (10 atoms, 1,156-point k-mesh for the density of states, spin-polarised): 57 s (243 k-points) and 88 s (588 k-points) on 16 vCPUs (AMD EPYC)."]}}